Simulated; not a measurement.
{"formula": "OsSb2", "space_group": "Pnnm", "property": "relaxed structure and ground state", "method": {"name": "BLYP", "program": "dft", "in_general": "The crystal is relaxed with density functional theory in a plane-wave PAW code, using BLYP, a GGA functional, with spin. DFT starts from a learned potential's guess (PET-MAD or PET-OMat) where that lies near the starting structure, and from the starting structure too where the guess goes far. A few collinear magnetic orders are tried wherever a moment survives, and the relaxation keeps the starting symmetry unless such an order lowers it. All this is at 0 K, for perfectly ordered crystals, without zero-point energy, spin–orbit coupling, a Hubbard U or long-range dispersion forces."}, "values": {"volume_Å3_per_atom": 23.5, "density_g_per_cm3": 10.21, "formation_energy_eV_per_atom": 0.109, "band_gap_eV": 0.28, "least_direct_gap_eV": 0.61, "magnetic_order": "none"}, "structure": {"cell": {"a": 6.088, "b": 6.88, "c": 3.367}, "sites": [["Os", "2a", 0, 0, 0], ["Sb", "4g", 0.1839, 0.3591, 0]], "relaxed_in": "BLYP", "starting_structure": "a measured one from the Crystallography Open Database", "before_relaxation": {"space_group": "Pnnm", "cell": {"a": 5.938, "b": 6.696, "c": 3.204}, "sites": [["Os", "2a", 0, 0, 0], ["Sb", "4g", 0.1804, 0.3589, 0]]}}, "measured": ["Measured at 298 K: a = 5.938 Å, b = 6.696 Å and c = 3.204 Å (Bugaris et al., Inorganic Chemistry, 2014; COD 4340967). The relaxed volume is 10.7% larger. In the measured cell, the relaxed fractional coordinates put every atom within 0.03 Å of its measured place."], "notes_on_the_results": {"notes": ["Relaxed OsSb₂: space group Pnnm, 6 atoms in the primitive cell, 23.50 Å³ per atom, 10.21 g/cm³", "Neighbours: Os has 6 Sb (2 at 2.71 and 4 at 2.73 Å) [octahedron, angles 76 to 104°]. Sb has 3 Os (1 at 2.71 and 2 at 2.73 Å) and 1 Sb at 2.96 Å. The shortest Os–Os distance is 3.37 Å.", "Formation energy: 0.109 eV per atom, from hcp Os (space group P6_3/mmc) and rhombohedral Sb (space group R-3m).", "Magnetism: no moments survive from a start with parallel spins.", "Band gap (BLYP): 0.28 eV, indirect, from the zone-boundary point k = (0.5, 0.5, 0.5) to a point near k = (0.5, 0.5, 0.3). The least direct gap is 0.61 eV, at a point near k = (0.5, 0.5, 0.33). Here k is in the reciprocal axes of the conventional cell."]}, "run_times": {"this_calculation": ["BLYP single point, 3 runs (6 atoms): from 7 s (72 k-points, spin-polarised) to 7 s (270 k-points) on 4 vCPUs (Intel Xeon), summing to 21 s.", "BLYP relaxation (6 atoms, 144 k-points, 7 steps): 9 s on 4 vCPUs (Intel Xeon).", "BLYP single point with band energies, 4 runs (6 atoms, 168 k-points): from 6 s (bands at 46 k-points) to 10 s (bands at 171 k-points) on 4 vCPUs (Intel Xeon), summing to 30 s.", "Together these used 4.0 vCPU-minutes."]}}